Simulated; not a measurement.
{"formula": "Cu2MnSb", "space_group": "P4/mmm", "property": "magnetocrystalline anisotropy and orbital moments", "method": {"name": "r²SCAN with spin–orbit coupling, in the projected form, by second variation, summed by tetrahedra", "program": "dft", "known_error": "On 20 ferromagnetic metals in our tests, given their measured structures and orders, it had the measured easy direction for 16 and the anisotropy constant within a factor of two for 10, but another order can reverse its sign. r²SCAN has no unique form for spins that can tilt. On 60 random magnets with small cells, in the DFT code but with smearing, older PAW data and coarser k-meshes, the spin–orbit part in its multicollinear form, which we trust less, differed from the projected form's by a median of 21%, and had the other sign for 6. In the projected form, second variation came within 10% of self-consistent runs for 56 of the 58 of those that had both."}, "notes": ["The anisotropy is for 0 K, and includes the dipolar energy. We haven't tested the orbital moments against measurements.", "The remaining notes are on the crystal's structure and ground state.", "r²SCAN can give a metal moments that are too large, or that the real one lacks, and can choose the wrong order."], "structure": {"cell": {"a": 3.931, "c": 3.929}, "sites": [["Cu", "2e", 0, 0.5, 0.5], ["Mn", "1a", 0, 0, 0], ["Sb", "1c", 0.5, 0.5, 0]], "relaxed_in": "r²SCAN", "starting_structure": "a calculated one from the Alexandria database"}, "values": {"anisotropy_constant_MJ_per_m3": 1.2, "anisotropy_energy_meV_per_magnetic_atom": 0.46, "easy_axis": "c", "direction_is_clear_of_the_k_point_error": true, "orbital_moments_μB": {"spins along c": {"Mn": 0.023}, "spins along a": {"Mn": 0.016}}}, "ground_state": {"method": "r²SCAN", "program": "dft", "energy_above_hull_meV_per_atom": 139, "magnetic_order": "antiferromagnetic"}, "notes_on_the_results": {"notes": ["In the calculated order, spins are opposed in 2/3 of the Mn–Mn pairs at 3.93 Å and in 2/3 at 5.56 Å. The real crystal's pattern can be another.", "Spin–orbit coupling is added to the collinear state by second variation. In r²SCAN the spin moments within atomic spheres are Mn ±3.89 μB.", "The easy axis is c. Spins at right angles to it, along a, cost 0.46 meV per magnetic atom more, so K = 1.20 MJ/m³, to within about 0.05 from the k-points and how they are summed.", "In meV per magnetic atom, the energy along a less that along c is made of +0.42 from spin–orbit coupling in second variation with smearing, −0.02 from removing the smearing and +0.05 from the dipolar fields between the atoms (without a sample's shape). Half the change in each element's spin–orbit energy is Cu −0.08, Mn +0.01, Sb +0.48. That splits what two elements cause together equally between them, and would add up to the first part if second order were exact.", "Orbital moments are means over a site's atoms, projected on orthogonalised (Löwdin) atomic orbitals, in second variation, and positive where parallel to the atom's spin.", "The dipolar part is summed over the spin density of the run without spin–orbit coupling. It leaves out each atom's field on itself, taking an atom to be all the points that lie nearest to it.", "In its projected form, r²SCAN sees the spin density only along the direction that is being tested, so a tilt of the spins away from that direction has no exchange field.", "The finest k-mesh has 3,456 points. The directions' energies are summed on it by tetrahedra, which have no smearing but converge more slowly with the k-mesh. The density, the spin and orbital moments and the elements' shares have a Gaussian smearing of 0.1 eV. The PAW data and the cutoff, of 528 eV, are the defaults of the DFT code."]}, "run_times": {"this_property": ["r²SCAN single point (8 atoms, 432 k-points, spin-polarised): 16 s on 4 vCPUs (Intel Xeon).", "NumPy and SciPy, dipolar sum over the spin density: 3 s on 4 vCPUs (Intel Xeon).", "r²SCAN single point with force-theorem magnetic anisotropy, continued from the converged state (8 atoms, 432 k-points, 3,456-point k-mesh for the non-self-consistent bands, spin-polarised): 2.6 min on 4 vCPUs (Intel Xeon).", "Together these used 12 vCPU-minutes."]}}